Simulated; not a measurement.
{"material": "rock-salt SrO with 4 Mg for Sr in 16 formula units, with its cations in a quasi-random order, stress-free", "wanted": "its permittivity, soft modes and gap, as a capacitor's dielectric", "series": ["rock-salt MO with 4 Mg for M in 16 formula units, with its cations in a quasi-random order, stress-free: M changes", "rock-salt SrO with 4 M for Sr in 16 formula units, with its cations in a quasi-random order, stress-free: M changes", "rock-salt SrO with n times 1 Mg for Sr, with its cations in a quasi-random order, stress-free: the share changes"], "method": "Plane-wave PAW DFT in VASP 6.6.1 (a patched build, r10), at 0 K and without spin, in a neutral periodic cell, Sr₁₂Mg₄O₁₆. It has a cutoff of 600 eV, mostly the GW potentials, a correction for Pulay stress, and 16 k-points, moved a quarter of a step off Γ. Its cations' order is the one in that cell whose pair correlations are nearest to a random alloy's. The learned potential PET-MAD searched for distortions from 34 shaken starts, and PBEsol relaxed its lowest 3 minima and went on from the lowest. As the cell repeats, its added Mg atoms form endless rows of sites under 4 Å apart. Each functional relaxed the atoms and the lattice itself, and went on downhill wherever a vibration at Γ was unstable, alone or with a strain, whose stiffness was taken from the learned potential. So only distortions with this cell's period were tried. PBEsol then relaxed the cell again from the lowest minimum of at least eight more searches, each four times as long as the first and from another seed. None ended in another form of this phase that was clearly lower. Lower forms may remain. Force constants are by central differences: along all 93 directions in PBEsol, and along the soft and polar ones (19 in r²SCAN+rVV10 and 16 in the LDA) in the others, with PBEsol's between the rest. Optical permittivities and Born charges are by perturbation theory, which VASP doesn't have for meta-GGAs. So each permittivity that is labelled r²SCAN+rVV10 has that functional's structure and forces, but PBEsol's optical part and Born charges on that structure. For fields of 1 MV/cm, the atoms are relaxed at fixed strain under the field's forces on their zero-field Born charges, with the symmetry that the field leaves. Gaps are on a finer mesh through Γ. A hybrid's is for the r²SCAN+rVV10 structure, as PBEsol's gap there plus the hybrid's change from it on a coarse mesh. The dielectric-dependent hybrid is PBE0 with its share of exact exchange set to 1 over PBEsol's mean optical permittivity there.", "definitions": "Permittivities are relative and at fixed strain, for one domain with classical ions at 0 K, and have no part from moving walls, hopping defects or carriers. a, b and c are the conventional axes of the ideal rock-salt structure, as this cell deforms them. Where it shears them, values along a, b and c are along the three perpendicular directions that lie nearest to them. A mean is a third of the trace. A numerical range is for every force constant being 0.1 eV/Å² stiffer or softer, and a permittivity is given as over a value where a direction that carries a dipole is too flat to resolve. The permittivity between two fields is the change in electric displacement over the change in field, each applied to the relaxed cell. An axis's soft mode is the lowest transverse vibration that gives at least a tenth of the ions' permittivity along it, or else the one that gives most. Where several give about a tenth, a slight change in the forces can change which that is. A negative frequency is an imaginary one. A polar distortion is one that allows a polarisation which the ions on their ideal sites wouldn't, and may be only a dopant's off-centring. Shifts are from the nearest ideal sites, less the anions' mean shift. Their polarisation has no part from the electrons, and includes that of the atoms that move around a dopant or vacancy, which isn't ferroelectricity. Space groups hold within 0.012 Å, and coordinations are Hoppe's effective ones. A cell's framework is the bonds of the cations on Sr's sites, up to 1.3 times each one's mean length. The cell counts as its phase while it keeps most of the ideal framework's bonds, gains few others, and keeps roughly its shape, so it may be tilted, distorted, or rebuilt around a dopant.", "known_errors": ["Against measurements, where the first method is judged by marks that were set beforehand. In these checks alone, a cell with any polar distortion counts as having a 1/ε of 0, since none of the measured crystals is ferroelectric.", "1/ε of rock-salt oxides at room temperature, in r²SCAN+rVV10, PBEsol and the LDA: 4 values are off by a mean 20%, 32% and 29%, or with signs −18%, −32% and −27% (mark 20%). That passes.", "1/ε between undoped oxides or their axes, in r²SCAN+rVV10, PBEsol and the LDA: 20 changes are off by 23%, 24% and 26% of their mean size (mark 50%); the sign is right in 20, 20 and 20 of 20 (mark 80%). That passes. Scored again afterwards, with each polar cell's own permittivity: 20 changes are off by 24%, 26% and 26% of their mean size; the sign is right in 20, 19 and 20 of 20.", "1/ε with doping or alloying, in rutile, perovskites and MgO, where Al in rutile has only a sign, in r²SCAN+rVV10, PBEsol and the LDA: 7 changes are off by 132%, 122% and 136% of their mean size (mark 50%); the sign is right in 8, 5 and 7 of 10 (mark 80%). That misses. Scored again afterwards, with each polar cell's own permittivity: 7 changes are off by 62%, 72% and 63% of their mean size; the sign is right in 8, 6 and 7 of 10.", "The permittivity in a field has no check against measurements for such oxides.", "Undoped oxides' soft modes at room temperature, in r²SCAN+rVV10, PBEsol and the LDA: 11 values are off by a mean 17%, 27% and 15%, or with signs −14%, −27% and −9% (mark 15%). That misses.", "Undoped oxides' lattice constants at room temperature, in r²SCAN+rVV10, PBEsol and the LDA: 12 values are off by a mean 0.2%, 0.3% and 1.2%, or with signs −0.2%, −0.3% and −1.2% (mark 0.5%). That passes.", "Undoped oxides' optical permittivity, which for the first method is PBEsol's on its structure, in r²SCAN+rVV10, PBEsol and the LDA: 7 values are off by a mean 15%, 16% and 15%, or with signs 15%, 16% and 15% (mark 10%). That misses.", "Undoped oxides' gaps, mostly optical ones, in HSE06, the dielectric-dependent hybrid, r²SCAN+rVV10, PBEsol and the LDA: 18 values are off by a mean 8%, 6%, 29%, 42% and 40%, or with signs −2.6%, 3.0%, −29%, −42% and −40% (mark 10%); 11 changes are off by 38%, 20%, 38%, 48% and 43% of their mean size (mark 50%); the sign is right in 10, 11, 10, 9 and 10 of 11 (mark 80%). That passes.", "A finer k-mesh moved a soft mode's force constant by up to 0.1 eV/Å² in rutile, anatase and SrTiO₃, which is about 3% of a permittivity of 100, and 30% of one of 1,000. Equivalent axes can differ by as much. Four cases were repeated whole on finer meshes, which moved their gaps by under 1%.", "In the first 63 repeats in Quantum ESPRESSO, with other potentials, PBEsol's 1/ε differed by a median 3%. Soft crystals differed more: KTaO₃'s permittivity was about 330 here and 2,500 there, and BaO's 109 and 75.", "A doped cell is one arrangement, and not an average over them. So the arrangement, and the cell's shape, can decide the sign of a change, and of a trend with the share.", "The learned potential slightly favours polar forms. Of the first 135 cells that were searched again from another seed, two ended lower, by 1 and 4 meV per formula unit. "], "static_permittivity_along_a_b_c": {"r²SCAN+rVV10": [18.1, 16.6, 23.5], "PBEsol": [21.1, 18.2, 32.8], "LDA": [21.7, 18.9, 28.0]}, "mean_static_permittivity": {"r²SCAN+rVV10": 19.4, "PBEsol": 24.1, "LDA": 22.8}, "optical_permittivity_along_a_b_c": {"PBEsol on the r²SCAN+rVV10 structure": [3.82, 3.82, 3.82], "PBEsol": [3.83, 3.82, 3.82], "LDA": [3.83, 3.82, 3.82]}, "along c (the most polarisable axis in PBEsol)": {"static_permittivity's_numerical_range": {"r²SCAN+rVV10": [21.9, 25.8], "PBEsol": [28.9, 39.5], "LDA": [25.6, 31.3]}, "permittivity_between_fields_of_±1_MV_per_cm": {"r²SCAN+rVV10": 23.9, "PBEsol": 32.0, "LDA": 28.0}, "polarisation_gained_in_each_field_uC_per_cm2": {"r²SCAN+rVV10": [2.01, 2.04], "PBEsol": [2.62, 2.87], "LDA": [2.24, 2.54]}, "energy_stored_in_each_field_J_per_cm3": {"r²SCAN+rVV10": [1.0, 1.04], "PBEsol": [1.27, 1.43], "LDA": [1.09, 1.29]}}, "soft_mode_along_a_b_c_per_cm": {"r²SCAN+rVV10": [241, 211, 67], "PBEsol": [164, 228, 61], "LDA": [65, 227, 72]}, "its_share_of_the_ions'_permittivity": {"r²SCAN+rVV10": [0.22, 0.1, 0.17], "PBEsol": [0.09, 0.11, 0.34], "LDA": [0.1, 0.1, 0.18]}, "the_cell's_lowest_and_highest_optical_vibration_per_cm": {"PBEsol": [61, 494]}, "gap_eV": {"r²SCAN+rVV10": 3.89, "PBEsol": 3.24, "LDA": 3.4, "HSE06": 4.83, "dielectric-dependent hybrid": 5.65}, "dielectric-dependent_hybrid's_share_of_exact_exchange": 0.262, "space_group": {"r²SCAN+rVV10": "P1, whose arrangement is itself polar", "PBEsol": "P1, whose arrangement is itself polar", "LDA": "P1, whose arrangement is itself polar"}, "a_b_c_A": {"r²SCAN+rVV10": [5.044, 4.966, 4.938], "PBEsol": [5.02, 4.957, 4.936], "LDA": [4.952, 4.896, 4.89]}, "angles_deg": {"r²SCAN+rVV10": [89.5, 90.3, 90.0], "PBEsol": [89.5, 90.2, 90.0], "LDA": [89.5, 90.2, 90.1]}, "volume_per_formula_unit_A3": {"r²SCAN+rVV10": 30.92, "PBEsol": 30.71, "LDA": 29.64}, "mean_polar_shift_of_Sr_along_a_b_c_A": {"r²SCAN+rVV10": [-0.032, -0.07, 0.03], "PBEsol": [-0.032, -0.067, 0.031], "LDA": [-0.033, -0.063, 0.034]}, "polarisation_of_the_ions'_shifts_by_formal_charges_uC_per_cm2": {"r²SCAN+rVV10": 14.0, "PBEsol": 13.8, "LDA": 13.5}, "what_explains_them_in_r²SCAN+rVV10": {"by_element": {"Mg": {"mean_bond_A": 2.137, "shortest_bond_A": 2.021, "coordination": 4.2, "largest_shift_A": 0.64, "mean_PBEsol_born_charge_along_a_b_c_e": [2.01, 2.09, 2.04]}, "Sr": {"mean_bond_A": 2.519, "shortest_bond_A": 2.418, "coordination": 5.7, "largest_shift_A": 0.37, "mean_PBEsol_born_charge_along_a_b_c_e": [2.42, 2.42, 2.48]}, "O": {"largest_shift_A": 0.58, "mean_PBEsol_born_charge_along_a_b_c_e": [-2.31, -2.34, -2.37]}}, "framework's_bonds": {"ideal": 96, "lost": 5, "new": 0}, "valence_edge": {"over_the_mean_potential_at_the_oxygen_cores_eV": 121.16, "elements'_shares": {"O": 0.92, "Sr": 0.08}}, "conduction_edge": {"over_the_mean_potential_at_the_oxygen_cores_eV": 125.05, "elements'_shares": {"Sr": 0.57, "O": 0.28, "Mg": 0.15}}}, "changes": {"from": "rock-salt SrO, stress-free", "1000 over the mean static permittivity": {"r²SCAN+rVV10": -7.2, "PBEsol": -9.3, "LDA": -10.3, "methods_agree_on_the_sign": "yes"}, "the permittivity between fields of ±1 MV/cm along the most polarisable axis": {"r²SCAN+rVV10": 7.0, "PBEsol": 12.4, "LDA": 9.3, "methods_agree_on_the_sign": "yes"}, "the gap, in eV": {"r²SCAN+rVV10": 0.14, "PBEsol": 0.05, "LDA": 0.29, "HSE06": 0.02, "dielectric-dependent hybrid": 0.03, "methods_agree_on_the_sign": "too close to tell"}}, "r²SCAN+rVV10_structure": {"cell_A": [[5.031, 4.991, 4.945], [5.061, 4.945, -4.93], [-5.027, 4.941, -4.9]], "fractional_positions": {"Mg": "0.2144 0.9725 0.7646; 0.9929 0.9809 0.9857; 0.9814 0.7740 0.7134; 0.8026 0.4156 0.7936", "Sr": "0.0069 0.2377 0.2589; 0.2484 0.2426 0.9989; 0.0002 0.4957 0.5105; 0.5025 0.2456 0.7505; 0.2173 0.5178 0.2043; 0.2568 0.7494 0.5042; 0.5055 0.9910 0.5135; 0.7584 0.0046 0.2454; 0.7474 0.2481 0.5053; 0.5031 0.7529 0.2565; 0.4917 0.5159 0.9857; 0.7387 0.7520 0.9862", "O": "0.0114 0.9848 0.5364; 0.0108 0.2163 0.7691; 0.9614 0.4908 0.9657; 0.5055 0.0025 0.0066; 0.2576 0.9962 0.2575; 0.5582 0.4987 0.5597; 0.0032 0.7769 0.2189; 0.2280 0.5232 0.7508; 0.2483 0.2831 0.4755; 0.4972 0.2642 0.2411; 0.7864 0.9765 0.7663; 0.4383 0.8108 0.7495; 0.2201 0.7807 0.9794; 0.7505 0.4982 0.2517; 0.7793 0.2330 0.9870; 0.7757 0.7679 0.5074"}}, "run_times": ["a search with the learned potential PET-MAD, 3 runs (16 to 32 atoms): 26 to 127 s each on 16 vCPUs (AMD EPYC, Intel Xeon).", "PBEsol relaxation in VASP, 18 runs (32 atoms): 286 to 1,287 s each on 32 vCPUs (AMD EPYC, Intel Xeon).", "PBEsol forces on displaced atoms in VASP, 14 runs (32 atoms): 1,066 to 1,962 s each on 32 vCPUs (AMD EPYC, Intel Xeon).", "r²SCAN+rVV10 relaxation in VASP, 2 runs (32 atoms): 875 to 1,406 s each on 32 vCPUs (AMD EPYC).", "PBEsol permittivity and Born charges by perturbation theory in VASP, 2 runs (32 atoms): 921 to 1,401 s each on 32 vCPUs (AMD EPYC).", "r²SCAN+rVV10 forces on displaced atoms in VASP, 12 runs (32 atoms): 660 to 2,251 s each on 32 vCPUs (AMD EPYC, Intel Xeon).", "r²SCAN+rVV10 relaxation under constant forces in VASP, 3 runs (32 atoms): 1,071 to 2,035 s each on 32 vCPUs (AMD EPYC, Intel Xeon).", "PBEsol relaxation under constant forces in VASP, 2 runs (32 atoms): 639 to 646 s each on 32 vCPUs (AMD EPYC, Intel Xeon).", "LDA relaxation in VASP (32 atoms): 575 s on 32 vCPUs (AMD EPYC).", "LDA forces on displaced atoms in VASP, 3 runs (32 atoms): 424 to 2,639 s each on 32 vCPUs (AMD EPYC).", "LDA permittivity and Born charges by perturbation theory in VASP (32 atoms): 1,268 s on 32 vCPUs (Intel Xeon).", "LDA relaxation under constant forces in VASP, 2 runs (32 atoms): 365 to 678 s each on 32 vCPUs (AMD EPYC, Intel Xeon).", "a search with the learned potential PET-MAD, 8 runs (32 atoms): 146 to 266 s each on 32 vCPUs (AMD EPYC, Intel Xeon).", "r²SCAN+rVV10 levels on a fine mesh in VASP (32 atoms): 1,069 s on 32 vCPUs (AMD EPYC).", "PBEsol levels on a fine mesh in VASP, 2 runs (32 atoms): 395 to 464 s each on 32 vCPUs (AMD EPYC).", "LDA levels on a fine mesh in VASP (32 atoms): 625 s on 32 vCPUs (AMD EPYC).", "HSE06 single point in VASP, 3 runs (16 to 32 atoms): 140 to 1,840 s each on 32 vCPUs (AMD EPYC).", "dielectric-dependent hybrid single point in VASP (32 atoms): 1,022 s on 32 vCPUs (Intel Xeon).", "PBEsol relaxation in VASP, 4 runs (16 atoms): 27 to 211 s each on 16 vCPUs (AMD EPYC, Intel Xeon).", "PBEsol forces on displaced atoms in VASP, 2 runs (16 atoms): 86 to 356 s each on 16 vCPUs (AMD EPYC).", "r²SCAN+rVV10 relaxation in VASP, 2 runs (16 atoms): 439 to 925 s each on 16 vCPUs (AMD EPYC).", "PBEsol permittivity and Born charges by perturbation theory in VASP, 2 runs (16 atoms): 111 to 752 s each on 16 vCPUs (AMD EPYC, Intel Xeon).", "r²SCAN+rVV10 forces on displaced atoms in VASP, 2 runs (16 atoms): 383 to 888 s each on 16 vCPUs (AMD EPYC).", "LDA relaxation in VASP, 2 runs (16 atoms): 36 to 299 s each on 16 vCPUs (AMD EPYC, Intel Xeon).", "LDA forces on displaced atoms in VASP, 2 runs (16 atoms): 42 to 158 s each on 16 vCPUs (AMD EPYC, Intel Xeon).", "PBEsol levels on a fine mesh in VASP, 2 runs (16 atoms): 38 to 141 s each on 16 vCPUs (Intel Xeon)."]}